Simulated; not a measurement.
{"formula": "LuBiO3", "space_group": "R3c", "property": "Raman spectrum", "method": {"name": "harmonic modes at Γ, from force constants, Born charges and Raman tensors by perturbation theory in r²SCAN, with Placzek's formula for a powder's areas at 532 nm and 300 K, off resonance", "program": "The DFT code, with our own scripts for the modes, their symmetries and their areas", "known_error": "In our tests on 40 insulators, half of 110 measured Raman lines were met within 1.4%, and nine in ten within 7%; the line of largest area was the one that is measured strongest in 8 of 10 crystals (whose spectra we took from memory), and no efficiency was set against a measured one."}, "notes": ["Strongest means of largest area. Widths aren't calculated, and a narrow line may stand taller.", "Only a few kinds of bond are examined in naming a mode's motion, so it may also stretch others.", "Polar modes are given at their transverse frequencies, with only the Raman area that is scattered within about 15 cm⁻¹ of those. Their longitudinal and oblique waves scatter at other frequencies, and are left out of the lines, the total and the shares.", "The vibrations are calculated without spin–orbit coupling, which can shift them with such heavy atoms.", "Stability away from Γ wasn't calculated.", "The remaining notes are on the crystal's structure and ground state.", "With spin–orbit coupling a gap in r²SCAN is usually too narrow, so it needn't be nearer the real one than the gap without."], "caution": "Some of these results are doubtful; see the notes after them.", "structure": {"cell": {"a": 5.955, "c": 14.895}, "sites": [["Lu", "6a", 0, 0, 0], ["Bi", "6a", 0, 0, 0.2121], ["O", "18b", 0.0369, 0.4258, 0.2755]], "relaxed_in": "r²SCAN", "starting_structure": "a calculated one from the Materials Project"}, "values": {"lines_allowed_by_symmetry": 13, "strongest_line_cm-1": 72, "strongest_line_percent_of_area": 24, "strongest_line_efficiency_1e-9_per_cm_per_sr": 870, "total_efficiency_1e-9_per_cm_per_sr": 3600, "lines": [{"frequency_cm-1": 72, "symmetry": "E", "area_percent_of_strongest": 100, "kinetic_energy_and_motion": "Bi 79%, Lu 17%"}, {"frequency_cm-1": 119, "symmetry": "E", "area_percent_of_strongest": 61, "kinetic_energy_and_motion": "Bi 50%, Lu 43%"}, {"frequency_cm-1": 132, "symmetry": "A1", "area_percent_of_strongest": 93, "kinetic_energy_and_motion": "Bi 44%, Lu 42%"}, {"frequency_cm-1": 163, "symmetry": "E", "area_percent_of_strongest": 5, "kinetic_energy_and_motion": "Lu 77%, Bi 17%"}, {"frequency_cm-1": 200, "symmetry": "A1", "area_percent_of_strongest": 33, "kinetic_energy_and_motion": "O 85%; stretches Bi–O"}, {"frequency_cm-1": 238, "symmetry": "E", "area_percent_of_strongest": 44, "kinetic_energy_and_motion": "O 83%, Lu 17%; stretches Bi–O"}, {"frequency_cm-1": 262, "symmetry": "E", "area_percent_of_strongest": 2, "kinetic_energy_and_motion": "O 97%"}, {"frequency_cm-1": 313, "symmetry": "A1", "area_percent_of_strongest": 28, "kinetic_energy_and_motion": "O 91%"}, {"frequency_cm-1": 322, "symmetry": "E", "area_percent_of_strongest": 7, "kinetic_energy_and_motion": "O 99%"}, {"frequency_cm-1": 371, "symmetry": "E", "area_percent_of_strongest": 4, "kinetic_energy_and_motion": "O 98%; stretches Bi–O"}, {"frequency_cm-1": 451, "symmetry": "E", "area_percent_of_strongest": 6, "kinetic_energy_and_motion": "O 97%; stretches Lu–O"}, {"frequency_cm-1": 481, "symmetry": "E", "area_percent_of_strongest": 10, "kinetic_energy_and_motion": "O 98%; stretches Lu–O"}, {"frequency_cm-1": 506, "symmetry": "A1", "area_percent_of_strongest": 16, "kinetic_energy_and_motion": "O 99%; stretches Lu–O"}], "optical_modes_by_where_symmetry_allows_them": {"Raman and infrared": "4A1 + 9E", "neither Raman nor infrared": "5A2"}, "mean_electronic_permittivity": 5.0}, "ground_state": {"method": "r²SCAN", "program": "dft", "energy_above_hull_meV_per_atom": 42, "magnetic_order": "none"}, "notes_on_the_results": {"notes": ["The line at 132 cm⁻¹ is 93% as strong as the strongest, so a small error could make them change places.", "The remaining notes are on the crystal's structure and ground state.", "Another structure of this formula, one built by analogy in space group C2/c, lies 11 meV per atom below the crystal.", "Without spin–orbit coupling, a wide gap in r²SCAN of an oxide of Bi is typically within about 10% of the measured edge of absorption."]}, "run_times": {"this_property": ["r²SCAN DFPT Γ-point phonons, permittivity and Born charges with their ground state (10 atoms, 4×4×4 k-mesh, further k-points of its own for the field's response): 98 s on 4 vCPUs (Intel Xeon 6975P-C).", "r²SCAN DFPT Raman tensors and χ⁽²⁾ with their ground state (10 atoms, 3×3×3 k-mesh, 5×5×5 k-mesh for the density and further k-points of its own for the field's response): 41 s on 16 vCPUs (AMD EPYC).", "Together these used 17 vCPU-minutes."]}}